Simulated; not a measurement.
{"formula": "Ga2AmSe4", "space_group": "Cccm", "property": "relaxed structure and formation energy", "method": {"name": "r²SCAN+rVV10", "program": "dft", "known_error": "On compounds of Pa to Cm in our tests, with or without rVV10, it missed over 50 measured formation enthalpies by 0.07 to 0.08 eV per atom and 147 volumes by 2.2% on average."}, "notes": ["DFT took every step of the relaxation. No distortion of lower symmetry was looked for, except any that an order of spins or orbitals brings, so the crystal may be unstable against one.", "The values with spin–orbit coupling rest on a further run, with no atom moved and the spins started along c. All the others leave it out. With Pa to Cm we haven't tested the coupling's effect on the formation energy against measurement, and it can differ much between functionals and between programs.", "The hull is built from a list of measured and predicted phases of these elements, in the same method. Most of those were relaxed by a learned potential and then loosely by DFT, which in a few left the potential's cell as it was.", "In our tests the cohesive energies of Th to Cm missed by up to 1 eV per atom.", "The density takes Am's mass number as 243.", "A label such as Se1 counts that element's sites, in the structure's order.", "Nearly all the compounds of Am from which the hull is built are copies of like elements' compounds, so a missing competing phase is likelier than usual.", "A partly filled 5f shell has several states in r²SCAN, and a calculation can end in one that is up to 0.1 eV per atom above the lowest, with another gap and another ranking of the magnetic orders. In our tests against measurement, r²SCAN bound trivalent americium too weakly, by about 0.8 eV for each Am atom, and tetravalent by 0.4. So it can make americium divalent where it really isn't.", "The moments on americium are the spins alone, without the orbital moment. In trivalent americium, the usual kind, the orbital moment cancels the spin, so americium may really have no moment.", "Americium has no stable isotope, so this crystal is radioactive.", "With spin–orbit coupling a gap in r²SCAN+rVV10 is usually too narrow, so it needn't be nearer the real one than the gap without.", "r²SCAN+rVV10 can choose the wrong magnetic order, or give one to a crystal that really has none."], "caution": "Some of these results are doubtful; see the notes after them.", "values": {"formation_energy_eV_per_atom": -1.11, "energy_above_hull_meV_per_atom": 17, "cohesive_energy_eV_per_atom": 3.9, "band_gap_eV": 0.14, "gap_is_direct": true, "least_direct_gap_eV": 0.14, "density_g_per_cm3": 6.48, "volume_Å3_per_atom": 25.56, "magnetic_order": "antiferromagnetic", "kind_of_order_is_decided_in_this_method": false, "net_moment_μB_per_formula_unit": 0.0, "formation_energy_with_spin_orbit_eV_per_atom": -1.082, "band_gap_with_spin_orbit_eV": 0.0, "dimensions_of_bonding": 3, "is_polar": false, "nearest_neighbours_Å": {"Ga–Se": 2.4, "Am–Se": 3.16}, "neighbours": {"Ga": "4 Se (1 at 2.40, 2 at 2.42 and 1 at 2.46 Å) [GaSe₄ tetrahedron, angles 99 to 119°]", "Am": "8 Se (4 at 3.16 and 4 at 3.20 Å)", "Se1": "2 Ga at 2.42 Å (80° apart) and 2 Am at 3.20 Å", "Se2": "2 Ga at 2.40 and 2.46 Å (81° apart) and 2 Am at 3.16 Å"}, "shortest_distances_of_other_pairs_Å": {"Ga–Ga": 3.13, "Ga–Am": 3.87}, "lowest_mixture_of_other_formulas": [{"formula": "Ga2Se3", "space_group": "Cc", "share_of_atoms": 0.476, "formation_energy_eV_per_atom": -0.694, "structure_is_from": "the Materials Project"}, {"formula": "Am3Se4", "space_group": "I-43d", "share_of_atoms": 0.333, "formation_energy_eV_per_atom": -2.002, "structure_is_by_analogy": true}, {"formula": "GaSe", "space_group": "R3m", "share_of_atoms": 0.191, "formation_energy_eV_per_atom": -0.676, "structure_is_from": "the Materials Project"}], "energy_above_that_mixture_meV_per_atom": 17}, "structure": {"cell": {"a": 6.28, "b": 10.639, "c": 10.712}, "sites": [["Ga", "8l", 0.0015, 0.262, 0], ["Am", "4a", 0, 0, 0.25], ["Se", "8k", 0.25, 0.25, 0.1728], ["Se", "8l", 0.2331, 0.9226, 0]], "relaxed_in": "r²SCAN+rVV10", "before_relaxation": {"source": "a guess, made by putting other elements into another crystal's structure, with its cell estimated from like compounds, by learned potentials and a fit to DFT's volumes", "space_group": "Cccm", "cell": {"a": 6.329, "b": 10.893, "c": 10.933}, "sites": [["Ga", "8l", 0.0016, 0.2619, 0], ["Am", "4a", 0, 0, 0.25], ["Se", "8k", 0.25, 0.25, 0.1704], ["Se", "8l", 0.2327, 0.9195, 0]]}}, "notes_on_the_results": {"notes": ["One compound that might be among its lowest competing phases, Ga₅Am₉Se₂₁ (structure by analogy, space group R3, with 70 atoms in its primitive cell), went uncalculated, so the energy above the hull may be too low.", "Through its 4 Se, Ga shares edges with 2 Ga and 2 Am, and corners with 4 Am. Through its 8 Se, Am shares edges with 4 Ga and 2 Am, and corners with 8 Ga and 4 Am.", "The formation energy is relative to α-Ga, double hcp Am (antiferromagnetic in r²SCAN+rVV10, unlike the real metal) and trigonal Se.", "Another structure of this formula, one built by analogy with a form of EuGa₂Se₄, in space group Fddd, lies 8 meV per atom below the crystal. That structure has a formation energy of −1.118 eV per atom and 25.6 Å³ per atom, and is listed with 56 atoms in its primitive cell. On its own mesh of k-points, that structure's gap is 0.4 eV in r²SCAN+rVV10 (a full calculation may find another magnetic order, and a gap that differs by about 1 eV).", "The relaxed crystal is itself among the listed phases, one built by analogy with a form of EuGa₂Se₄.", "The magnetic order is undecided, since the lowest states are too close to rank with confidence.", "The band gap is direct, at the zone-boundary point k = (0, 1, 0). The valence bands are as high at the zone-boundary point k = (0, 0, 0.5), to within 0.01 eV. r²SCAN puts the filled 5f levels of americium too high and the empty ones too low, so the real gap may be much wider than r²SCAN's. Here k is in the reciprocal axes of the conventional cell.", "With spin–orbit coupling it has no gap, as the valence and conduction bands overlap by at least 0.06 eV."]}, "run_times": {"relaxation_and_ground_state": ["r²SCAN+rVV10 single point (14 atoms, 32 k-points, spin-polarised): 2.0 min on 4 vCPUs (Intel Xeon).", "r²SCAN+rVV10 single point, 13 runs (spin-polarised): from 34 s (14 atoms, 120 k-points, light settings) to 6.7 min (28 atoms, 60 k-points, light settings) on 16 vCPUs (Intel Xeon), summing to 26 min.", "r²SCAN+rVV10 relaxation (14 atoms, 108 k-points, spin-polarised, 5 steps): 3.5 min on 16 vCPUs (Intel Xeon).", "r²SCAN+rVV10 single point with band energies, 3 runs (14 atoms, spin-polarised): from 39 s (32 k-points, bands at 11 k-points) to 2.5 min (108 k-points, bands at 106 k-points) on 16 vCPUs (Intel Xeon), summing to 4.6 min.", "r²SCAN+rVV10+SOC single point with band energies (14 atoms, 32 k-points, bands at 11 k-points): 4.5 min on 16 vCPUs (Intel Xeon).", "Together these used 10 vCPU-hours."]}}